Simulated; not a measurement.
{"series": "A molecule breaks one of a surface atom's bonds (the etchant: HF; the proton's relay: H₂O; the surface: Si(110), with one H on each top Si atom; the site: 1; the atom's end groups: H; the atom's bonds to the solid: 3; the kind of bond: one to the solid)", "what_changes": "the bond", "about": "These values are gathered from the members' own records, and the series may have further members that aren't given here. A pair of members is compared in the methods that have both. The methods disagree on it if two put it in opposite orders, each by more than any stated margin, and it's otherwise too close to tell if one is within that margin. Signs are counted likewise. A percentage is null where the mean size is within the margin. Agreement between methods doesn't show that they're right.", "quantities": [{"quantity": "the adsorption energy, in eV", "methods_and_checks": ["Plane-wave PAW DFT on slabs in VASP 6.6.1, with no zero-point terms. A learned potential proposed the structures, r²SCAN+rVV10 converged them, and any other method is a single point on those. Where 17 saddles from the same search were set against experiments, mostly for small molecules on silicon and metals, r²SCAN+rVV10's energy from the gas was off by 0.38 eV on average (70% of their mean size), and too low in 16. Against seven measured activation energies of eliminations from silanes, halodisilanes and germanes in the gas, r²SCAN+rVV10 with zero-point terms was off by 0.18 eV on average (8%), and missed our mark on the changes between like reactions (0.28 eV off, or about 100% of their mean size). On those molecules ωB97M-V (7%) and CCSD(T) (5%) met our marks. The highest step of one atom's removal didn't predict the measured activation energies of eight whole etches of Si and SiO₂, and missed our mark. Three of those, all by halogens or their atoms, had a stage for which no path to a stable product was found, and the other five were off by 0.8 eV on average (about 80%). These checks, and any counts of repeated searches, are from calculations in our DFT code, another code. The quickest 26 of 28 steps that were searched afresh in both codes had the same sort of outcome, though in one a search found only a part of the path. Their r²SCAN+rVV10 barriers and other energies differed by a mean 0.018 eV (under 2%), and by at most 0.05 eV but for two reaction energies (0.13 and 0.28 eV), whose searches probably found different products. The other 2 weren't compared. RPBE has no dispersion term, so can put a state that dispersion binds, as it does a large adsorbed molecule, far too high. The methods' agreement is therefore also counted without it. A value “on a cluster” is a hybrid's on the slab, corrected to the named method on a cluster that is cut from it, and so isn't independent of that hybrid's."], "members": [{"member": "to *Si (a back bond)", "note": "Its own record lists a doubt.", "r²SCAN+rVV10": -0.71, "CCSD(T) on a cluster": -0.58, "HSE06-D3(BJ)": -0.65, "rev-vdW-DF2": -0.66, "RPBE": -0.27, "ωB97M-V on a cluster": -0.65}, {"member": "to *SiH (a chain bond)", "note": "Its own record lists a doubt.", "r²SCAN+rVV10": -0.71, "CCSD(T) on a cluster": -0.57, "HSE06-D3(BJ)": -0.65, "rev-vdW-DF2": -0.65, "RPBE": -0.26, "ωB97M-V on a cluster": -0.64}], "agreement": {"margin": 0.03, "all methods but CCSD(T) on a cluster and RPBE and ωB97M-V on a cluster": {"on_each_member's_sign": {"agree": 2, "disagree": 0}, "on_each_pair's_order": {"agree": 0, "disagree": 0, "too_close_to_tell": 1}}, "all methods": {"on_each_member's_sign": {"agree": 2, "disagree": 0}, "on_each_pair's_order": {"agree": 0, "disagree": 0, "too_close_to_tell": 1}}, "HSE06-D3(BJ) against r²SCAN+rVV10": {"on_each_member's_sign": {"agree": 2, "disagree": 0}, "on_each_pair's_order": {"agree": 0, "disagree": 0, "too_close_to_tell": 1}, "mean_difference": 0.06, "mean_absolute_difference_as_percent_of_the_mean_size": 8.5, "mean_absolute_difference_in_changes_between_members_as_percent_of_their_mean_size": null}, "rev-vdW-DF2 against r²SCAN+rVV10": {"on_each_member's_sign": {"agree": 2, "disagree": 0}, "on_each_pair's_order": {"agree": 0, "disagree": 0, "too_close_to_tell": 1}, "mean_difference": 0.055, "mean_absolute_difference_as_percent_of_the_mean_size": 7.7, "mean_absolute_difference_in_changes_between_members_as_percent_of_their_mean_size": null}, "CCSD(T) on a cluster against r²SCAN+rVV10": {"on_each_member's_sign": {"agree": 2, "disagree": 0}, "on_each_pair's_order": {"agree": 0, "disagree": 0, "too_close_to_tell": 1}, "mean_difference": 0.135, "mean_absolute_difference_as_percent_of_the_mean_size": 19.0, "mean_absolute_difference_in_changes_between_members_as_percent_of_their_mean_size": null}, "RPBE against r²SCAN+rVV10": {"on_each_member's_sign": {"agree": 2, "disagree": 0}, "on_each_pair's_order": {"agree": 0, "disagree": 0, "too_close_to_tell": 1}, "mean_difference": 0.445, "mean_absolute_difference_as_percent_of_the_mean_size": 62.7, "mean_absolute_difference_in_changes_between_members_as_percent_of_their_mean_size": null}, "ωB97M-V on a cluster against r²SCAN+rVV10": {"on_each_member's_sign": {"agree": 2, "disagree": 0}, "on_each_pair's_order": {"agree": 0, "disagree": 0, "too_close_to_tell": 1}, "mean_difference": 0.065, "mean_absolute_difference_as_percent_of_the_mean_size": 9.2, "mean_absolute_difference_in_changes_between_members_as_percent_of_their_mean_size": null}}}, {"quantity": "the reaction energy, in eV", "methods_and_checks": ["Plane-wave PAW DFT on slabs in VASP 6.6.1, with no zero-point terms. A learned potential proposed the structures, r²SCAN+rVV10 converged them, and any other method is a single point on those. Where 17 saddles from the same search were set against experiments, mostly for small molecules on silicon and metals, r²SCAN+rVV10's energy from the gas was off by 0.38 eV on average (70% of their mean size), and too low in 16. Against seven measured activation energies of eliminations from silanes, halodisilanes and germanes in the gas, r²SCAN+rVV10 with zero-point terms was off by 0.18 eV on average (8%), and missed our mark on the changes between like reactions (0.28 eV off, or about 100% of their mean size). On those molecules ωB97M-V (7%) and CCSD(T) (5%) met our marks. The highest step of one atom's removal didn't predict the measured activation energies of eight whole etches of Si and SiO₂, and missed our mark. Three of those, all by halogens or their atoms, had a stage for which no path to a stable product was found, and the other five were off by 0.8 eV on average (about 80%). These checks, and any counts of repeated searches, are from calculations in our DFT code, another code. The quickest 26 of 28 steps that were searched afresh in both codes had the same sort of outcome, though in one a search found only a part of the path. Their r²SCAN+rVV10 barriers and other energies differed by a mean 0.018 eV (under 2%), and by at most 0.05 eV but for two reaction energies (0.13 and 0.28 eV), whose searches probably found different products. The other 2 weren't compared. RPBE has no dispersion term, so can put a state that dispersion binds, as it does a large adsorbed molecule, far too high. The methods' agreement is therefore also counted without it. A value “on a cluster” is a hybrid's on the slab, corrected to the named method on a cluster that is cut from it, and so isn't independent of that hybrid's."], "members": [{"member": "to *Si (a back bond)", "note": "Its own record lists a doubt. It's to the lowest product found. The path's own is -0.65 eV in r²SCAN+rVV10.", "r²SCAN+rVV10": -0.7, "HSE06-D3(BJ)": -0.5, "rev-vdW-DF2": -0.64, "RPBE": -0.41}, {"member": "to *SiH (a chain bond)", "note": "Its own record lists a doubt.", "r²SCAN+rVV10": -0.22, "CCSD(T) on a cluster": -0.19, "HSE06-D3(BJ)": -0.07, "rev-vdW-DF2": -0.14, "RPBE": 0.31, "ωB97M-V on a cluster": -0.31}], "agreement": {"margin": 0.03, "all methods but RPBE and CCSD(T) on a cluster and ωB97M-V on a cluster": {"on_each_member's_sign": {"agree": 2, "disagree": 0}, "on_each_pair's_order": {"agree": 1, "disagree": 0}}, "all methods": {"on_each_member's_sign": {"agree": 1, "disagree": 1}, "on_each_pair's_order": {"agree": 1, "disagree": 0}}, "HSE06-D3(BJ) against r²SCAN+rVV10": {"on_each_member's_sign": {"agree": 2, "disagree": 0}, "on_each_pair's_order": {"agree": 1, "disagree": 0}, "mean_difference": 0.175, "mean_absolute_difference_as_percent_of_the_mean_size": 38.0, "mean_absolute_difference_in_changes_between_members_as_percent_of_their_mean_size": 10.4}, "rev-vdW-DF2 against r²SCAN+rVV10": {"on_each_member's_sign": {"agree": 2, "disagree": 0}, "on_each_pair's_order": {"agree": 1, "disagree": 0}, "mean_difference": 0.07, "mean_absolute_difference_as_percent_of_the_mean_size": 15.2, "mean_absolute_difference_in_changes_between_members_as_percent_of_their_mean_size": 4.2}, "RPBE against r²SCAN+rVV10": {"on_each_member's_sign": {"agree": 1, "disagree": 1}, "on_each_pair's_order": {"agree": 1, "disagree": 0}, "mean_difference": 0.41, "mean_absolute_difference_as_percent_of_the_mean_size": 89.1, "mean_absolute_difference_in_changes_between_members_as_percent_of_their_mean_size": 50.0}}}]}